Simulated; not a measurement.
{"defect": "a vacancy of O", "place": "10.0 Å from the electrode's outer plane at interface 1, in the monoclinic HfO₂", "stack": "monoclinic HfO₂(010) between TiN(001) electrodes with 3.7 more O per nm²", "series": ["A vacancy of O (3-fold in the interior), in a stack of monoclinic HfO₂(010) between TiN(001) electrodes with 3.7 more O per nm², by its depth"], "model": "The clean cell has 296 atoms and an area of 107 Å², with sides of 10.6 and 10.7 Å. It repeats the electrode and the oxide with no vacuum, so it's a shorted capacitor with two interfaces, whose outer planes of metal are 21.8 Å apart. The electrode is 5 atomic planes of rock-salt TiN(001). It's strained by +2.5% and −3.0% in the plane, to fit the oxide, which has r²SCAN's lattice. The oxide has 4 O atoms beyond its formula for each interface. From interface 1 to 2, its planes of 8 cations have 12, 16, 16, 16, 16, 16, 16 and 12 O atoms before, between and after them. The learned potential PET-MAD annealed its faces from 2200 K, with springs that kept the electrode whole and the layers from mixing. r²SCAN took the lowest of 3 such stacks, tried 14 local disturbances on it (none of the last round lowered it by over 0.06 eV), and relaxed its atoms and period. It is one model, and a real interface has many structures. ", "method": "Plane-wave PAW DFT, with waves that fade out about a cutoff of 510 eV and end at 561, a shifted 2×2×1 k-mesh and 0.2 eV of Gaussian smearing, extrapolated to none. The meta-GGA r²SCAN and the screened hybrid HSE06 each relaxed all the atoms, and the meta-GGA LAK is a single point on r²SCAN's structures. Each functional's last run had a search for lower electronic states, and a free spin unless a note says otherwise. A hybrid gives the oxide the widest gap of these, and is the least suited to the metal. The learned potential PET-MAD relaxed 9 starts at this site. r²SCAN relaxed 1 of the resulting forms and the unrelaxed site, and then the lowest with its ions moved as for a higher and a lower charge. HSE06 began from r²SCAN's lowest, from any near rival of another charge, from the unrelaxed site, and with those moves if a level lay near the Fermi level. Before r²SCAN's lowest form was chosen, another learned potential relaxed 64 distortions of the best so far, which gave no new form to try. The lattice is the clean stack's. Every formation energy includes r²SCAN's step to a 4×4×1 mesh, which is −0.02 eV. The oxide's band edges are its bulk's in the same functional, lined up by the potential at its inner atoms. The cell is neutral, so any charge on the defect comes from the electrodes, whose Fermi level sets it. Every value is for this cell's 9.4 × 10¹³ defects per cm², with no correction to a lone defect. Inside the oxide that density favours smaller charges, lowers a positive defect's levels and raises a negative one's. No value has vibrations or temperature.", "known_errors": "Against 10 measured barriers for electrons, in stacks with stoichiometric interfaces, HSE06 was 1.34 eV off on average (42% of their size), mostly too low. That failed our check, as it did no better between like cases than predicting no change. Against 8 measured barriers for electrons, in stacks with oxidised interfaces, HSE06 was 0.80 eV off on average (25% of their size), mostly too low. That failed our check, as it did no better between like cases than predicting no change. A defect's shift of the barrier had the measured sign in 9 of 9 cases in HSE06, as a median over sites, though 7 of those medians were under 0.1 eV. No formation energy or size of a shift was checked. Where this model's barriers differ from a real gate's, a defect inside the oxide can take another charge there, and its energy differs by about its charge times that. In r²SCAN, doubling the cell's area (at one k-point) lowered the formation energies of charged defects inside the oxide by 0.07 to 0.21 eV in HfO₂ (four cases, averaging 3.5% of their mean size) and by 0.4 to 0.5 eV in SiO₂ (three, 23%). It moved two in amorphous Al₂O₃ by −0.1 and +0.7 eV, the second of which had rebuilt the small cell's glass, and two at an interface by up to 0.06 eV. A harder search, from other random starts, agreed within 0.02 eV in 22 of 23 sampled cases, and lowered one O vacancy in a glass by 1.4 eV (23%). Both used only PET-MAD. Further starts from another learned potential lowered 5 of 50 cases by over 0.1 eV, by a median of 0.4 eV (19%) and up to 4.8, and the method says whether this case had those. No search annealed, so a lower form can still be missed, above all in a glass.", "notes": ["In HSE06 and r²SCAN the bonding also changed over 5 Å from the defect (N21–Hf278, N116–Hf130, Hf130–O149 and O258–Hf278), which is particular to this model, and the bands' shifts include that dipole.", "In HSE06 charge +2 is only 0.03 eV higher.", "In LAK charge +2 is only 0.19 eV higher, and may well be the lower for a lone defect.", "In r²SCAN charge +2 is as low, within 0.01 eV, and may well be the lower for a lone defect."], "conventions": "A formation energy exchanges atoms with O₂ molecules. Edges and peaks count from the Fermi level, and the near atoms' places from the defect, with z rising through the oxide from interface 1 to 2. The barrier runs from the Fermi level to the oxide's conduction edge, and HSE06's is for its own relaxed stack. The bands' shift fades towards a far electrode because the two are shorted. A peak is one in the density of Kohn–Sham states on the oxide's atoms near the defect, between −5 and +2.8 eV, and isn't a charge transition level. An orbital of both spins that lay wholly on those atoms would count as two states. The defect's charge state counts from the clean site, and is inferred from the count of electrons, the spin and the electrode's gain of Bader electrons, where those agree. Other charge states are given if they were found within 0.7 eV in r²SCAN, or 0.35 in HSE06. The electrode's gain is a tenth to four fifths of the charge, since the oxide's polarisation offsets part of it, and its outer layer can take part. The energy of moving this site's O atom elsewhere is the vacancy's formation energy plus that of the O in its new place, in a separate cell with r²SCAN's structure, so the two don't interact. A negative scavenging energy means that the electrode's interior would take it. An O that is added at the interface often takes another's site and pushes that one along it or into the oxide, so its energy depends on this model's structure.", "the_site_in_the_clean_stack_in_r²SCAN": [{"atom": "O198", "bonds_angstrom": ["Hf 2.03", "Hf 2.06", "Hf 2.13"], "bader_charge": -1.34}], "formation_energy_eV": {"HSE06": 6.25, "LAK": 6.29, "r²SCAN": 6.27}, "inferred_charge_state": {"HSE06": "+1", "LAK": "+1", "r²SCAN": "+1"}, "other_charge_states_found_eV_higher": {"HSE06": {"0": 0.28, "+2": 0.03}, "LAK": {"+2": 0.19}, "r²SCAN": {"+2": 0.0}}, "scavenging_energies_eV": {"on an inner site of the electrode's N, which is pushed towards the interface or into it": {"HSE06": 7.28, "LAK": 7.56, "r²SCAN": 7.19}, "in a vacancy of N that the electrode already has": {"HSE06": 2.45, "LAK": 2.11, "r²SCAN": 1.92}}, "moving_its_O_to_the_nearer_interface_eV": {"HSE06": 4.1, "LAK": 4.02, "r²SCAN": 3.95}, "electron_barrier_of_the_clean_interface_eV": {"HSE06": 1.87, "LAK": 1.81, "r²SCAN": 1.71}, "agreement_of_the_functionals": {"formation_energy": "the same sign in all, with a spread of 0.04 eV, or 1% of its mean size"}, "relaxed_structure": {"HSE06": {"bonds_angstrom": {"Hf182": {"O174": 2.04, "O186": 2.1, "O170": 2.12, "O165": 2.12, "O195": 2.14, "O192": 2.16}, "Hf206": {"O222": 2.02, "O220": 2.08, "O210": 2.11, "O194": 2.12, "O216": 2.19, "O190": 2.23}, "Hf202": {"O185": 2.02, "O210": 2.04, "O214": 2.07, "O192": 2.12, "O218": 2.22, "O196": 2.23}}, "distances_across_the_vacancy_angstrom": {"Hf206–Hf202": {"now": 3.44, "clean": 3.31}, "Hf182–Hf202": {"now": 3.59, "clean": 3.42}, "Hf182–Hf206": {"now": 4.13, "clean": 3.91}}, "new_bonds_between_host_atoms_angstrom": {"N21–Hf278": 2.62, "N116–Hf130": 2.59}, "broken_bonds_angstrom": {"Hf130–O149": 3.09, "O258–Hf278": 3.07}, "largest_move_of_a_host_atom_angstrom": {"within 5 Å": 0.17, "beyond": 0.36}, "near_atoms_angstrom": {"Hf206": [0.05, 1.81, 1.19], "Hf182": [1.0, -1.14, -1.56], "Hf202": [-1.75, -1.1, 0.75], "O192": [-0.46, -2.28, -0.44], "O210": [-1.61, 0.66, 1.78], "O186": [2.52, 0.01, -0.66], "O185": [-2.57, -0.03, -0.76], "O222": [1.02, 0.63, 2.52], "O174": [0.94, 0.62, -2.58], "O190": [-1.31, 2.58, -0.4], "O194": [1.31, 2.6, -0.32], "O218": [-0.33, -1.93, 2.24], "O195": [2.17, -2.48, -0.36], "O170": [-0.31, -1.96, -3.0], "Hf177": [-2.57, 1.7, -1.89], "Hf208": [0.9, -3.33, 1.15], "Hf178": [2.68, 1.69, -1.88], "O196": [-3.13, -2.47, -0.34], "O220": [-1.16, 3.1, 2.28], "O216": [1.48, 3.11, 2.2], "O214": [-2.99, -1.96, 2.17], "O165": [2.31, -1.97, -3.0]}}, "r²SCAN": {"bonds_angstrom": {"Hf182": {"O174": 2.04, "O186": 2.1, "O170": 2.12, "O165": 2.12, "O195": 2.14, "O192": 2.16}, "Hf206": {"O222": 2.02, "O220": 2.09, "O210": 2.11, "O194": 2.11, "O216": 2.19, "O190": 2.22}, "Hf202": {"O185": 2.02, "O210": 2.04, "O214": 2.07, "O192": 2.12, "O218": 2.21, "O196": 2.24}}, "distances_across_the_vacancy_angstrom": {"Hf206–Hf202": {"now": 3.44, "clean": 3.32}, "Hf182–Hf202": {"now": 3.58, "clean": 3.41}, "Hf182–Hf206": {"now": 4.11, "clean": 3.91}}, "new_bonds_between_host_atoms_angstrom": {"N21–Hf278": 2.63, "N116–Hf130": 2.62}, "broken_bonds_angstrom": {"Hf130–O149": 3.1, "O258–Hf278": 3.09}, "largest_move_of_a_host_atom_angstrom": {"within 5 Å": 0.17, "beyond": 0.36}}}, "other_minima_without_the_electronic_search": {"HSE06": [{"eV_higher": 0.03}, {"eV_higher": 0.28}]}, "electrons": {"HSE06": {"oxide_edges_nearest_the_defect_in_the_clean_stack_eV": {"valence": -3.81, "conduction": 1.87}, "those_edges_as_the_layer_of_defects_shifts_them_eV": {"valence": -4.01, "conduction": 1.68}, "peaks_that_it_adds_in_that_gap": [{"eV": -0.99, "state": "filled", "states_on_the_near_atoms": 0.9, "mostly_on": ["Hf206", "Hf202", "Hf182"]}, {"eV": 1.1, "state": "empty", "states_on_the_near_atoms": 0.8, "mostly_on": ["Hf206", "Hf202", "Hf182"]}], "bader_electrons_gained_by_the_electrode": 0.58, "bader_charges": {"Hf182": 2.63, "Hf206": 2.5, "Hf202": 2.53}, "their_changes_from_the_clean_stack": {"Hf182": -0.15, "Hf206": -0.27, "Hf202": -0.24}, "spin_on_the_near_atoms_muB": 0.9, "shift_of_the_oxide's_bands_eV_by_distance_from_that_interface": {"4 Å": -0.04, "7 Å": -0.15, "11 Å": -0.19, "15 Å": -0.1, "18 Å": -0.01}}, "LAK": {"oxide_edges_nearest_the_defect_in_the_clean_stack_eV": {"valence": -2.99, "conduction": 1.81}, "those_edges_as_the_layer_of_defects_shifts_them_eV": {"valence": -3.21, "conduction": 1.6}, "peaks_that_it_adds_in_that_gap": [{"eV": -0.74, "state": "filled", "states_on_the_near_atoms": 0.9, "mostly_on": ["Hf206", "Hf182", "Hf202"]}, {"eV": 0.9, "state": "empty", "states_on_the_near_atoms": 0.9, "mostly_on": ["Hf206", "Hf182", "Hf202"]}], "bader_electrons_gained_by_the_electrode": 0.58, "bader_charges": {"Hf182": 2.61, "Hf206": 2.5, "Hf202": 2.54}, "their_changes_from_the_clean_stack": {"Hf182": -0.17, "Hf206": -0.28, "Hf202": -0.24}, "spin_on_the_near_atoms_muB": 0.89, "shift_of_the_oxide's_bands_eV_by_distance_from_that_interface": {"4 Å": -0.05, "7 Å": -0.17, "11 Å": -0.21, "15 Å": -0.12, "18 Å": -0.02}}, "r²SCAN": {"oxide_edges_nearest_the_defect_in_the_clean_stack_eV": {"valence": -2.87, "conduction": 1.71}, "those_edges_as_the_layer_of_defects_shifts_them_eV": {"valence": -3.08, "conduction": 1.5}, "peaks_that_it_adds_in_that_gap": [{"eV": -0.56, "state": "filled", "states_on_the_near_atoms": 0.9, "mostly_on": ["Hf206", "Hf182", "Hf202"]}, {"eV": 0.96, "state": "empty", "states_on_the_near_atoms": 0.8, "mostly_on": ["Hf206", "Hf202", "Hf182"]}], "bader_electrons_gained_by_the_electrode": 0.57, "bader_charges": {"Hf182": 2.56, "Hf206": 2.46, "Hf202": 2.49}, "their_changes_from_the_clean_stack": {"Hf182": -0.16, "Hf206": -0.26, "Hf202": -0.24}, "spin_on_the_near_atoms_muB": 0.89, "shift_of_the_oxide's_bands_eV_by_distance_from_that_interface": {"4 Å": -0.05, "7 Å": -0.17, "11 Å": -0.2, "15 Å": -0.12, "18 Å": -0.02}}}, "run_times": ["search of the defect's forms with the learned potential PET-MAD, 5 runs (295 to 297 atoms): 111 to 661 s each on 16 vCPUs (AMD EPYC).", "relaxation with r²SCAN, 20 runs (295 to 297 atoms): 136 to 667 s each on 16 vCPUs (AMD EPYC).", "single point with r²SCAN, 12 runs (295 to 297 atoms): 256 to 1,162 s each on 32 vCPUs (AMD EPYC).", "relaxation with r²SCAN (295 atoms): 71 s on one H200.", "relaxation with r²SCAN, 3 runs (295 atoms): 763 to 1,399 s each on 32 vCPUs (AMD EPYC).", "relaxations with a learned potential, and not DFT, 5 runs (295 to 297 atoms): 9 to 16 s each on one shared H100.", "single point with r²SCAN (295 atoms): 89 s on one H200.", "single point with HSE06, 2 runs (296 atoms): 221 to 417 s each on one H100.", "relaxation with HSE06, 2 runs (295 to 296 atoms): 43 to 291 s each on one H100.", "single point with HSE06, 7 runs (295 to 297 atoms): 182 to 423 s each on one H200.", "relaxation with HSE06, 5 runs (295 to 296 atoms): 52 to 127 s each on one H200.", "single point with LAK, 7 runs (295 to 297 atoms): 731 to 1,495 s each on 32 vCPUs (AMD EPYC).", "survey of an interstitial's places with the learned potential PET-MAD, 2 runs (297 atoms): 100 to 239 s each on 16 vCPUs (AMD EPYC).", "single point with PBEsol, 5 runs (295 to 297 atoms): 467 to 866 s each on 32 vCPUs (AMD EPYC)."]}